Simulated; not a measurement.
{"formula": "ZnBeCr4S8", "space_group": "F-43m", "property": "magnetic ground state among collinear orders", "method": {"name": "r²SCAN", "program": "dft", "known_error": "On insulators without a U in our tests, it told rightly whether a magnet has a net moment or is an antiferromagnet in 124 of 135, missed measured ordered moments by 0.4 μB on average, and gave an order to 9 of 22 that really have none. Its competing phases and elements may have used any of our builds. Put on one zero, their energies agreed within 0.13 meV per atom in nine of ten, but about one magnetic run in fifty ended in another state."}, "notes": ["The moments are spins alone, and a site's is that within a sphere whose radius is about 0.4 of its atom's shortest bond.", "A label such as S2 counts that element's sites, in the structure's order."], "caution": "Some of these results are doubtful; see the notes after them.", "structure": {"cell": {"a": 9.84}, "sites": [["Zn", "4a", 0, 0, 0], ["Be", "4c", 0.25, 0.25, 0.25], ["Cr", "16e", 0.6233, 0.6233, 0.6233], ["S", "16e", 0.3774, 0.3774, 0.3774], ["S", "16e", 0.8651, 0.8651, 0.8651]], "relaxed_in": "r²SCAN", "starting_structure": "a calculated one, made by putting other elements into a structure from the Materials Project or the Crystallography Open Database and relaxing it with the learned potential PET-OMat"}, "values": {"magnetic_order": "antiferromagnetic", "kind_of_order_is_decided_in_this_method": true, "net_moment_μB_per_formula_unit": 0.0, "site_moments_μB": {"Cr": [2.7, -2.7], "S2": [0.07, -0.07]}, "list_of_orders": [{"order": "the ground state's order (spins opposed in 2/3 of the Cr–Cr pairs at 3.47 Å, none at 3.50 Å and 2/3 at 6.04 Å)", "energy_meV_per_magnetic_atom": -19.3}, {"order": "spins opposed in 2/3 of the Cr–Cr pairs at 3.47 Å, 2/3 at 3.50 Å and 1/3 at 6.04 Å", "energy_meV_per_magnetic_atom": -1.8}, {"order": "parallel spins", "energy_meV_per_magnetic_atom": 0}, {"order": "spins opposed in half of the Cr–Cr pairs at 3.47 Å, half at 3.50 Å and half at 6.04 Å", "energy_meV_per_magnetic_atom": 5.0}]}, "ground_state": {"method": "r²SCAN", "program": "dft", "energy_above_hull_meV_per_atom": 4}, "notes_on_the_results": {"notes": ["By their coarse meshes of k-points, the list's energies can be several meV off.", "Spins are opposed in 2/3 of the Cr–Cr pairs at 3.43 Å and in none at 3.53 Å. The spins form (100) layers 2.5 Å apart, two up and two down.", "This is the lowest state found from seven collinear starts. The list's distances and energies, per Cr, are from rougher runs with fewer k-points, on the structure relaxed from parallel spins. With the two compared states relaxed and with the full k-points, this state lies 25 meV per Cr below parallel spins. The list leaves out further states, from +6.7 up.", "In its magnetic order, a distortion strains the crystal by up to 0.3% and shifts atoms by up to 0.01 Å, which is averaged out in the structure that is given.", "Without a U, the gap in r²SCAN of a compound with moments on an open d shell can be several times too narrow."]}}